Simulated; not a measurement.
{"formula": "Ti2Cu", "space_group": "I4/mmm", "property": "lattice thermal conductivity", "of": {"temperature_K": 600}, "method": {"name": "the phonons' Boltzmann equation with three-phonon, four-phonon and isotope scattering but none by electrons, and wave-like tunnelling between branches, on forces from r²SCAN", "program": "The DFT code, phono3py 4.13 and FourPhonon 1.3, with our own scripts for the force constants", "known_error": "In our test on six metals, against the lattice's part in published calculations that have the electrons' scattering, three came within 15% and three were about 2 to 4 times too high, and four carbides and nitrides that we checked for their high values were 4 to 9 times too high."}, "notes": ["The conductivity is a mean over directions, for the perfect lattice as it is at 0 K, whether or not that survives to this temperature.", "The force constants were fitted to the forces in 88 randomly displaced supercells, without the long-range forces of Born charges, which need a gap.", "In r²SCAN the crystal has no gap, or one of under 0.1 eV. Heat that electrons carry, which is most of a good metal's, is left out, and so is their scattering of phonons. In our test, InAs, InSb and black phosphorus, whose calculated gaps are under 0.1 eV, came within 13% of their measured conductivities. Cu, TiC and θ-TaN came within 15% of the lattice's part in published calculations that have that scattering, but W was 4 times as high. Al was about 2 to 3.5 times as high as published even without it.", "The strongest bonds set the cubic forces' share, which says little of a loosely held atom.", "The carriers' medians are weighted by the heat that each mode carries, and that of the free path needn't be the product of the other two. These medians follow whichever modes still carry the heat, so more scattering can raise them.", "Branches are counted from the lowest at each wavevector.", "The phonons' mesh has 7,406 wavevectors, and a listed mode's share of the heat is that of all its equivalent wavevectors together. The modes nearest Γ also stand for the longer waves that the mesh misses, so their shares, and those of the lowest frequencies, depend on the mesh. The four-phonon rates are sampled at random, so the lifetime and share of a mode that is scattered mostly that way can be far off.", "Tunnelling between branches is in the conductivity, and is left out of the shares of the heat and of the medians. Tunnelling isn't calculated again for any figure in grains, with one isotope or without four-phonon scattering.", "The grains' walls are taken to scatter every phonon.", "The heat capacity and the diffusivity too are the vibrations' alone.", "The supercells' electrons are smeared by 0.2 eV, which weakens any anomaly that comes from the Fermi surface.", "Wavevectors q are in the reciprocal axes of the conventional cell."], "caution": "Some of these results are doubtful; see the notes after them.", "values": {"conductivity_W_per_m_K": 3.7, "conductivity_by_axis_W_per_m_K": {"a": 4.0, "b": 4.0, "c": 3.2}, "isotopically_pure_conductivity_W_per_m_K": 3.8, "conductivity_in_100_nm_grains_W_per_m_K": 3.2, "lattice_thermal_diffusivity_mm2_per_s": 1.4, "isochoric_heat_capacity_MJ_per_m3_K": 2.67, "heat_carriers": {"median_free_path_nm": 4.8, "median_speed_km_per_s": 3.0, "median_lifetime_ps": 1.7, "percent_of_heat_capacity_that_carries_half_the_heat": 3.0}, "frequency_below_which_heat_is_carried_cm-1": {"50%": 85, "90%": 229}, "percent_of_heat_by_frequency_cm-1": {"0 to 50": 25, "50 to 100": 34, "100 to 150": 13, "150 to 200": 11, "200 to 250": 12, "250 to 300": 6}, "percent_of_heat_by_branch": {"1": 21, "2": 19, "3": 27, "4": 9, "5": 7, "6": 8, "7 to 9": 9}, "modes_that_carry_the_most_heat": [{"branch": 3, "at": "q = (1/23, 0, 0)", "equivalent_wavevectors": 4, "frequency_cm-1": 30, "speed_km_per_s": 5.9, "lifetime_ps": 38, "percent_of_heat": 3.6}, {"branch": 3, "at": "q = (0, 0, 1/7)", "equivalent_wavevectors": 2, "frequency_cm-1": 24, "speed_km_per_s": 5.4, "lifetime_ps": 83, "percent_of_heat": 2.8}, {"branch": 3, "at": "q = (1/23, 0, 1/7)", "equivalent_wavevectors": 8, "frequency_cm-1": 43, "speed_km_per_s": 6.4, "lifetime_ps": 9.8, "percent_of_heat": 1.8}, {"branch": 3, "at": "q = (1/23, 1/23, 0)", "equivalent_wavevectors": 4, "frequency_cm-1": 40, "speed_km_per_s": 5.6, "lifetime_ps": 17, "percent_of_heat": 1.2}, {"branch": 3, "at": "q = (2/23, 1/23, 1/7)", "equivalent_wavevectors": 16, "frequency_cm-1": 72, "speed_km_per_s": 5.8, "lifetime_ps": 5.0, "percent_of_heat": 1.1}, {"branch": 1, "at": "q = (1/23, 0, 0)", "equivalent_wavevectors": 4, "frequency_cm-1": 14, "speed_km_per_s": 2.8, "lifetime_ps": 48, "percent_of_heat": 1.1}, {"branch": 1, "at": "q = (1/23, 1/23, 0)", "equivalent_wavevectors": 4, "frequency_cm-1": 24, "speed_km_per_s": 3.4, "lifetime_ps": 41, "percent_of_heat": 1.1}, {"branch": 3, "at": "q = (1/23, 1/23, 1/7)", "equivalent_wavevectors": 8, "frequency_cm-1": 52, "speed_km_per_s": 6.2, "lifetime_ps": 6.5, "percent_of_heat": 1.0}], "heat_capacity_weighted_anharmonic_linewidth_percent_of_frequency": 5.2, "that_linewidth_without_four_phonon_scattering_percent": 3.5, "cubic_forces_at_classical_thermal_displacements_percent_of_harmonic": 18, "four_phonon_percent_of_heat_carrying_phonons_scattering": 19, "tunnelling_percent_of_conductivity": 6}, "structure": {"cell": {"a": 2.922, "c": 10.681}, "sites": [["Ti", "4e", 0, 0, 0.3387], ["Cu", "2a", 0, 0, 0]], "relaxed_in": "r²SCAN", "starting_structure": "a calculated one from the Materials Project"}, "ground_state": {"method": "r²SCAN", "program": "dft", "energy_above_hull_meV_per_atom": 0, "magnetic_order": "none"}, "notes_on_the_results": {"notes": ["The conductivity would be 29% higher without four-phonon scattering, and unchanged in the relaxation-time approximation.", "Our own correction for the longest sound waves, which phono3py's mesh samples poorly, gives 6% of the conductivity.", "At 600 K its phonons are strongly damped. Heat then also shifts their frequencies, which is left out, and can change the value by a third or more.", "A separate calculation of its harmonic spectrum, by frozen waves, found no imaginary mode at its own wavevectors."]}, "run_times": {"this_property": ["Drawing of randomly displaced supercells: 1 s on 4 vCPUs (Intel Xeon).", "r²SCAN single point, 90 runs: from 24 s (18 atoms, 75 k-points) to 3.0 min (30 atoms, 108 k-points) on 16 vCPUs, summing to 88 min.", "r²SCAN single point, 2 runs (18 atoms, 60 k-points): 68 to 78 s each on 4 vCPUs (Intel Xeon).", "phono3py and FourPhonon, phonon Boltzmann transport with three-phonon scattering and randomly sampled four-phonon processes, after a fit of force constants to given forces (3 atoms, 7,406 three-phonon q-points): 10 min on 16 vCPUs (AMD EPYC).", "Together these used 26 vCPU-hours."]}}